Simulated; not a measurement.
{"formula": "Ag6AlF12", "space_group": "R-3", "property": "magnetic ground state among collinear orders", "method": {"name": "r²SCAN", "program": "dft", "known_error": "On oxides and halides that come out as metals without a U in our tests, it told rightly whether a magnet has a net moment or is an antiferromagnet in 25 of 44, and gave moments to 32 of 38 that have no magnetic order. Its competing phases and elements may have used one too. Put on one zero, their energies agreed within 0.13 meV per atom in nine of ten, but about one magnetic run in fifty ended in another state."}, "notes": ["The moments are spins alone, and a site's is that within a sphere whose radius is about 0.4 of its atom's shortest bond.", "A label such as F1 counts that element's sites, in the structure's order.", "Without a U, r²SCAN can turn an insulating oxide or halide with moments into a metal.", "r²SCAN can give a metal moments that are too large, or that the real one lacks, and can choose the wrong order."], "caution": "Some of these results are doubtful; see the notes after them.", "values": {"magnetic_order": "ferromagnetic", "kind_of_order_is_decided_in_this_method": false, "net_moment_μB_per_formula_unit": 3.0, "magnetisation_T": 0.13, "site_moments_μB": {"Ag": 0.32, "F1": 0.15}, "spin_polarisation_at_fermi_level_percent": -100, "whole_band_gap_of_the_insulating_spin_eV": 2.77, "list_of_orders": [{"order": "parallel spins", "energy_meV_per_magnetic_atom": 0}, {"order": "spins opposed in none of the Ag–Ag pairs at 3.49 Å and all at 3.72 Å", "energy_meV_per_magnetic_atom": 2.4}, {"order": "spins opposed in 2/3 of the Ag–Ag pairs at 3.49 Å and 2/3 at 3.72 Å", "energy_meV_per_magnetic_atom": 13.6}, {"order": "spins opposed in 1/3 of the Ag–Ag pairs at 3.49 Å and 1/6 at 3.72 Å", "energy_meV_per_magnetic_atom": 20}, {"order": "spins opposed in all of the Ag–Ag pairs at 3.49 Å and all at 3.72 Å", "energy_meV_per_magnetic_atom": 41}]}, "structure": {"cell": {"a": 9.65, "c": 9.801}, "sites": [["Ag", "18f", 0.0482, 0.2598, 0.6595], ["Al", "3a", 0, 0, 0], ["F", "18f", 0.0328, 0.2224, 0.3948], ["F", "18f", 0.0678, 0.1792, 0.8971]], "relaxed_in": "r²SCAN", "starting_structure": "a calculated one from the Alexandria database"}, "ground_state": {"method": "r²SCAN", "program": "dft", "energy_above_hull_meV_per_atom": 10}, "notes_on_the_results": {"notes": ["By their coarse meshes of k-points, the list's energies can be several meV off.", "The polarisation is averaged over about 0.1 eV, and is negative since it favours the minority spin.", "The magnetic order is undecided, since the lowest states are too close to rank with confidence. One of them has opposed spins and no net moment, and the values are for another.", "This is the lowest state found from 12 collinear starts. The list's distances and energies, per Ag, are from rougher runs with fewer k-points, on the structure relaxed from parallel spins. With the two compared states relaxed and with the full k-points, the best other state lies 2.3 meV per Ag higher. The list leaves out further states, from +31 up.", "It is a half-metal, with its gap in the majority spin."]}}